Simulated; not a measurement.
{"formula": "MgCr2S4", "space_group": "Fd-3m", "property": "surface energy and band edges", "of": {"face": "(1 0 0)", "terminations": ["2 S, with 2 Cr at 0.13 Å beneath it as cut", "Mg, with 2 S at 1.14 Å beneath it as cut"]}, "method": {"name": "r²SCAN on a slab", "program": "dft"}, "notes": ["The cut breaks 7.7 Cr–S (2.42 Å) and 3.9 Mg–S (2.43 Å) bonds per nm², for the two new faces together.", "The slab's two sides differ, so its energy and stress are their means, and any pair of numbers is in the order of the terminations.", "The slab is bare and stoichiometric. A learned potential (PET-OMat) chose its cut.", "The remaining notes are on the crystal's structure and ground state.", "r²SCAN can choose the wrong magnetic order, or give one to a crystal that really has none."], "caution": "Some of these results are doubtful; see the notes after them.", "values": {"mean_surface_energy_J_per_m2": null, "ionisation_energy_eV": null, "electron_affinity_eV": null}, "structure": {"origin_choice": 2, "cell": {"a": 10.179}, "sites": [["Mg", "8a", 0.125, 0.125, 0.125], ["Cr", "16d", 0.5, 0.5, 0.5], ["S", "32e", 0.2626, 0.2626, 0.2626]], "relaxed_in": "r²SCAN", "starting_structure": "a calculated one from the Materials Project", "slab": {"atoms": 42, "thickness_A": 15.3, "surface_cell": {"a": 7.2, "b": 7.2, "gamma": 90.0}}}, "ground_state": {"method": "r²SCAN", "program": "dft", "energy_above_hull_meV_per_atom": 0, "magnetic_order": "ferromagnetic"}, "notes_on_the_results": {"notes": ["As cut, the slab has an electric field inside, from a polar cut or from charge that passes between its sides, and it wasn't relaxed. Another termination of this face needn't have one. Such a field tilts a slab's levels, and makes its energy depend on its thickness. So its figures are unreliable, and none is given as a value.", "The remaining notes are on the crystal's structure and ground state.", "Without a U, the gap in r²SCAN of a compound with moments on an open d shell can be several times too narrow."], "on_the_method": {"known_error": "None applies, since it gives no value."}}, "run_times": {"this_property": ["The learned potential PET-OMat, first guess at the structure, which DFT may not use (14 atoms): 11 s on 4 vCPUs (AMD EPYC).", "The learned potential PET-OMat, screening and relaxations of candidate slabs, 4 runs: from 2.0 min (at most 96 atoms, 1 face) to 6.3 min (at most 96 atoms, 7 faces) on 16 vCPUs (AMD EPYC), summing to 16 min.", "r²SCAN single point, 21 runs (spin-polarised): from 16 s (28 atoms, 56 k-points) to 14 min (84 atoms, 32 k-points, cell with vacuum) on 16 vCPUs, summing to 67 min.", "r²SCAN single point, 7 runs (spin-polarised): from 7 s (14 atoms, 45 k-points) to 4.1 min (14 atoms, 832 k-points) on 4 vCPUs, summing to 9.0 min.", "r²SCAN single point (56 atoms, 40 k-points, spin-polarised, cell with vacuum): 7 s on one H100 GPU.", "r²SCAN single point (140 atoms, 24 k-points, spin-polarised, cell with vacuum): 17 min on 32 vCPUs (Intel Xeon).", "r²SCAN relaxation in a fixed cell, 7 runs (spin-polarised, cell with vacuum): from 61 s (42 atoms, 6 k-points, 6 steps) to 6.5 min (84 atoms, 18 k-points, 8 steps) on 16 vCPUs (Intel Xeon), summing to 23 min.", "r²SCAN relaxation in a fixed cell (56 atoms, 6 k-points, spin-polarised, cell with vacuum, 6 steps): 6 s on one H100 GPU.", "r²SCAN single point with band energies (84 atoms, 8 k-points, bands at 17 k-points, spin-polarised, cell with vacuum): 9.3 min on 16 vCPUs (Intel Xeon).", "r²SCAN single point with band energies (14 atoms, 3×3×3 k-mesh, bands at 1 k-point, spin-polarised): 4 s on 4 vCPUs (AMD EPYC).", "HSE06 single point with band energies (14 atoms, 3×3×3 k-mesh, bands at 2 k-points, spin-polarised): 29 s on 16 vCPUs (Intel Xeon).", "HSE06 single point, 3 runs (6 k-points, spin-polarised, cell with vacuum): from 8.5 min (42 atoms) to 15 min (56 atoms) on 16 vCPUs (Intel Xeon), summing to 37 min.", "Together these used 51 vCPU-hours and 13 s of an H100.", "These runs were for 6 cuts of its faces together."]}}